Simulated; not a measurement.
{"formula": "Ni2AuSn", "space_group": "Pmmn", "property": "Bader charges", "method": {"name": "r²SCAN, with Bader's analysis of the density", "program": "our DFT code", "known_error": "In our tests on over 100 crystals, our DFT code's and VASP's mean charges of an element differed by 0.01 e in the median, and by about 0.3 e at most, in perchlorates, where our DFT code's match a calculation with all the electrons."}, "notes": ["A Bader charge is not an oxidation state: in a salt it's usually smaller, and in an alloy it also counts how the atoms share the space.", "Our own script averages the atoms' charges, and gives any maximum of the density on a bond between two like atoms of a non-metal or metalloid to those atoms.", "Electrons between the atoms, as in an electride, count as an atom's unless the density has a maximum there.", "The values leave out spin–orbit coupling."], "values": {"mean_charges_e": {"Ni": 0.01, "Au": -0.62, "Sn": 0.61}, "mean_basin_volumes_Å3": {"Ni": 11.7, "Au": 18.4, "Sn": 16.0}}, "structure": {"origin_choice": 2, "cell": {"a": 4.389, "b": 5.907, "c": 4.454}, "sites": [["Ni", "4e", 0.25, 0.0002, 0.2089], ["Au", "2a", 0.25, 0.25, 0.7164], ["Sn", "2b", 0.25, 0.75, 0.7233]], "relaxed_in": "r²SCAN", "starting_structure": "a calculated one from the Alexandria database"}, "ground_state": {"method": "r²SCAN", "program": "our DFT code", "energy_above_hull_meV_per_atom": 76, "magnetic_order": "none"}, "run_times": {"this_property": ["Our DFT code, r²SCAN single point with Bader charges (8 atoms, 768 k-points): 78 s on 4 vCPUs (Intel Xeon)."]}}